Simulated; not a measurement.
{"formula": "Ni12Ga3Sn", "space_group": "P4/mmm", "property": "orbital make-up of the electronic states", "method": {"name": "r²SCAN, with Löwdin's projections of the states", "program": "our DFT code", "known_error": "In our tests on 61 crystals, our DFT code and VASP agreed within 0.05 eV on a centre and 1 point on a share nine times in ten, but another choice of orbitals often changes a share by 10 to 60% of itself, and typically moves a centre by 0.1 eV, or by 0.3 for an early metal's d and 0.7 for a metal's p."}, "notes": ["Our DFT code projects the states on free atoms' orbitals, made orthogonal by Löwdin's method, and our own script averages over energy, so counts and shares are approximate.", "A shell's centre is the mean energy of the middle 80% of its filled states, over all its element's atoms, and its marks are the means around their 10% and 90% points. Its count includes its share of the bonds, so a formally empty shell has one too.", "Energies are from the Fermi level, and states are counted down to −12 eV, or −17 for Ga 4s, Ga 4p, Sn 5s and Sn 5p. A shell may have gaps between its marks, so its centre is a mean and needn't be a level. Weight in a distant band can pull a mark far out, and the centre too.", "Densities of states are of both spins, and are converged to about 5%, except beside narrow peaks and in dips. Those at the Fermi level are averaged over about 0.1 eV, so beside a steep edge they take in its tail.", "The rest of the states lies in shells that aren't named, such as most elements' outer s, or in no orbital, as between the atoms. Most metals' empty p shells aren't projected on, so their neighbours' counts and shares take in part of that weight.", "These states are calculated without spin–orbit coupling, which would split Sn 5p."], "caution": "The crystal's structure or ground state is in some doubt; see the notes after the results.", "structure": {"cell": {"a": 3.591, "c": 14.214}, "sites": [["Ni", "1a", 0, 0, 0], ["Ni", "1b", 0, 0, 0.5], ["Ni", "2g", 0, 0, 0.2446], ["Ni", "4i", 0, 0.5, 0.1223], ["Ni", "4i", 0, 0.5, 0.3658], ["Ga", "1c", 0.5, 0.5, 0], ["Ga", "2h", 0.5, 0.5, 0.244], ["Sn", "1d", 0.5, 0.5, 0.5]], "relaxed_in": "r²SCAN", "starting_structure": "a calculated one from the Materials Project"}, "values": {"filled_shells": {"Ni 3d": {"electrons_per_atom": 8.9, "centre_eV": -1.94, "lower_mark_eV": -3.7, "upper_mark_eV": -0.7}, "Ga 4s": {"electrons_per_atom": 1.3, "centre_eV": -7.39, "lower_mark_eV": -9.8, "upper_mark_eV": -2.1}, "Ga 4p": {"electrons_per_atom": 2.5, "centre_eV": -4.32, "lower_mark_eV": -7.4, "upper_mark_eV": -1.9}, "Sn 5s": {"electrons_per_atom": 1.4, "centre_eV": -8.6, "lower_mark_eV": -10.9, "upper_mark_eV": -2.8}, "Sn 5p": {"electrons_per_atom": 2.9, "centre_eV": -4.67, "lower_mark_eV": -7.5, "upper_mark_eV": -2.1}}, "states_at_the_fermi_level_per_eV_per_atom": 0.56, "mean_states_per_eV_per_atom_in_ranges_from_the_fermi_level": {"−1.5 to 0 eV": 2.01, "−0.3 to 0 eV": 0.57, "0 to 0.3 eV": 0.61, "0 to 1.5 eV": 0.44}, "shares_at_the_fermi_level_percent": {"Ni 3d": 82, "Ga 4p": 5, "Ga 4s": 4, "Sn 5p": 2, "Sn 5s": 1, "the rest": 6}, "states_at_the_fermi_level_per_eV_per_atom_of_its_element": {"Ni 3d": 0.61, "Ga 4s": 0.11, "Ga 4p": 0.14, "Sn 5s": 0.088, "Sn 5p": 0.16}}, "ground_state": {"method": "r²SCAN", "program": "our DFT code", "energy_above_hull_meV_per_atom": 8, "magnetic_order": "ferromagnetic", "kind_of_order_is_decided_in_this_method": false}, "notes_on_the_results": {"notes": ["Within 1.5 eV of the Fermi level the density of states, per eV and atom and averaged over about 0.1 eV, is highest (3.08) at −1.15 eV. It stays above half of that from −2.08 to −0.53 eV, which reaches beyond those 1.5 eV. Within 1.5 eV of the Fermi level it is lowest (0.33) at the upper end of that range.", "The remaining notes are on the crystal's structure and ground state.", "The magnetic order is undecided, since the lowest states are too close to rank with confidence. DFT often gives a metal weak moments that the real one lacks, so this one's may not be real."]}, "run_times": {"this_property": ["Our DFT code, r²SCAN single point with density of states (16 atoms, 300 k-points, 1,620-point k-mesh for the density of states, spin-polarised): 98 s on 16 vCPUs (Intel Xeon)."]}}